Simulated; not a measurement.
{"formula": "Hf3NiBe2Al3", "space_group": "P-62m", "property": "optical response and colour of a metal", "method": {"name": "r²SCAN", "program": "dft", "known_error": "In our tests on 21 metals, its reflectance near 633 nm missed the measured one by 4 percentage points in the median, but by 19 to 28 in copper, TiN and AuAl₂, and in an earlier test by 38 in VN."}, "notes": ["The spectrum is that of independent particles, without local fields or spin–orbit coupling. The free electrons' damping isn't calculated, but taken as 0.1 eV. The transitions between bands are smeared by 0.1 eV, and their lifetimes, which would smooth peaks and dips, are left out.", "A reflectance is a flat surface's at normal incidence, and the colour is that of its mirror reflection in daylight. They and ε are means over polarisations. The film is free-standing and has that mean ε, and the sunlight is AM1.5G. The sphere is far smaller than the wavelength, and a value for a range is a mean over photon energy.", "The lowest plasmon is taken as the first energy at which ε₁ rises through zero with an ε₂ under 2, or under 5 if that zero is sharp. The strongest peak of energy loss can lie far higher. Over 8 eV ε₁ often grazes zero, so the plasmon can be many eV wide, and another zero could have counted. Its energy hasn't been tested against measurement."], "values": {"unscreened_plasma_energy_of_free_electrons_eV": 3.15, "least_unscreened_plasma_energy_over_polarisations_eV": 3.06, "polarisation_of_plasmon_and_onset": "none, as they are those of the mean ε", "lowest_plasmon_eV": 16.81, "interband_onset_eV": null, "reflectance_percent": {"450 nm": 56, "550 nm": 55, "633 nm": 57, "650 nm": 57}, "permittivity_at_633_nm": {"ε1": 4.2, "ε2": 27}, "interband_ε2": {"0.5 eV": 27, "0.75 eV": 22, "1 eV": 20, "1.25 eV": 29, "1.5 eV": 30, "2 eV": 27, "3 eV": 13, "5 eV": 9.1}, "colour_CIELAB": {"L*": 80, "a*": 1, "b*": 1, "C*": 1}, "sunlight_absorbed_by_an_opaque_piece_percent": 45, "daylight_through_a_10_nm_film_percent": 18, "width_of_hyperbolic_range_eV": 0.0, "absorption_of_a_small_sphere_in_water_um2_per_um3": {"400 to 700 nm": 13, "700 to 1350 nm": 3.8}, "mean_interband_ε2_from_800_to_2500_nm": 26}, "structure": {"cell": {"a": 6.343, "c": 3.898}, "sites": [["Hf", "3f", 0.4164, 0, 0], ["Ni", "1a", 0, 0, 0], ["Be", "2d", "1/3", "2/3", 0.5], ["Al", "3g", 0.7524, 0, 0.5]], "relaxed_in": "r²SCAN", "starting_structure": "a guess, made by putting other elements into another crystal's structure, and relaxing or resizing it with learned potentials"}, "ground_state": {"method": "r²SCAN", "program": "dft", "energy_above_hull_meV_per_atom": 0, "magnetic_order": "none"}, "notes_on_the_results": {"notes": ["The free electrons' plasma energy is 3.15 eV (3.2 across c and 3.1 along c). The mean ε₁ first rises through zero at 0.52 eV, but with an ε₂ of 35 that is too damped to count as a plasmon. The lowest zero that is sharp, or has little loss, is the plasmon at 16.81 eV.", "Up to 8 eV, the mean ε₂ of the transitions between bands has a local peak of 31 at 1.4 eV. It is already over 1 at 0.3 eV, the lowest energy that is looked at, so no onset is given. A clear window, in which it stays under 1 just above the plasmon, is looked for only where the plasmon lies under 5 eV.", "At 633 nm, by axis, ε is −0.10 + 28i across c and 13 + 26i along c. Depending on the polarisation, it reflects 59% across c and 53% along c, a contrast of 5 points by the unrounded values.", "The absorption of a small sphere of it in water has no strong, clear peak between 0.5 and 5 eV, but rises to 53 μm² per μm³ by 5 eV. The sphere's plasmon needs ε₁ near −3.5 and a small ε₂.", "From 3.41 eV to 4.86 eV, ε₁ is negative for one polarisation and positive for another, and that is the widest of several such stretches. But to count as hyperbolic it has to be larger in size than ε₂ in both, and no such range is 0.05 eV wide. Within that stretch it comes nearest at 4.09 eV, where ε is −2.5 + 9.7i across c and 2.5 + 9.0i along c."]}, "run_times": {"this_property": ["r²SCAN single point with independent-particle optics (9 atoms, 539 k-points, 118 bands, k·p interpolation between the k-points): 97 s on 4 vCPUs (Intel Xeon)."]}}